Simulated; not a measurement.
{"formula": "La2O2Te", "space_group": "P6_3/mmc", "property": "spin–orbit splittings at the band edges", "method": {"name": "r²SCAN with spin–orbit coupling", "program": "dft", "known_error": "In our tests on 11 semiconductors with no atom heavier than tellurium, r²SCAN's split-off energies were typically 5% under the measured ones (in Carrier and Wei, arXiv:cond-mat/0403409), while its gaps are usually too narrow, and its spin splittings have had only one test against measurement (Sakano et al., arXiv:1205.3005)."}, "notes": ["The bands, and so the gap, were made self-consistent with spin–orbit coupling, with no atom moved.", "The crystal has an inversion, which with time reversal keeps every level twofold, so no band's spins are split.", "The remaining notes are on the crystal's structure and ground state.", "The gap in r²SCAN is typically 20 to 30% too narrow, by our tests.", "With spin–orbit coupling a gap in r²SCAN is usually too narrow, so it needn't be nearer the real one than the gap without."], "values": {"r²SCAN_gap_without_the_coupling_eV": 1.42, "r²SCAN_gap_with_the_coupling_eV": 1.17, "valence_top_at": "Γ", "conduction_bottom_at": "Γ", "valence_spin_splitting_meV": 0, "valence_spin_splitting_coefficient_α_eV_Å": 0, "conduction_spin_splitting_meV": 0, "conduction_spin_splitting_coefficient_α_eV_Å": 0}, "structure": {"cell": {"a": 4.151, "c": 15.225}, "sites": [["La", "4f", "1/3", "2/3", 0.0985], ["O", "4f", "1/3", "2/3", 0.5585], ["Te", "2b", 0, 0, 0.25]], "relaxed_in": "r²SCAN", "starting_structure": "a guess, made by putting other elements into another crystal's structure, and relaxing or resizing it with learned potentials"}, "ground_state": {"method": "r²SCAN", "program": "dft", "energy_above_hull_meV_per_atom": 115, "magnetic_order": "none"}, "notes_on_the_results": {"notes": ["Without the coupling, neither edge is a threefold level that lies clear of the other bands, so no split-off energy is given.", "The remaining notes are on the crystal's structure and ground state.", "The crystal lies 115 meV per atom above another structure of this formula, a measured one (COD 1522145) in space group I4/mmm."]}, "run_times": {"this_property": ["r²SCAN+SOC single point with band energies (10 atoms, 72 k-points, with a search for the band edges over many further k-points): 9 s on 16 vCPUs (AMD EPYC)."]}}